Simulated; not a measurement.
{"formula": "Mn2Si", "space_group": "P6_3/mmc", "property": "relaxed structure and formation energy", "method": {"name": "r²SCAN", "program": "dft", "known_error": "On magnetic metals in our tests, it missed measured formation enthalpies by 0.08 eV per atom and volumes by 2% on average. Its competing phases and elements may have used any of our builds. Put on one zero, their energies agreed within 0.13 meV per atom in nine of ten, but about one magnetic run in fifty ended in another state."}, "notes": ["A learned potential took the relaxation's first steps, and DFT finished it. No distortion of lower symmetry was looked for, except any that an order of spins or orbitals brings, so the crystal may be unstable against one.", "The hull is built from a list of measured and predicted phases of these elements, in the same method. Most of those were relaxed by a learned potential and then loosely by DFT, which in a few left the potential's cell as it was.", "In our tests the cohesive energies of 22 transition metals missed by 0.4 eV per atom on average, and a compound carries its elements' errors in proportion.", "The states at the Fermi level are averaged over about 0.1 eV.", "A label such as Mn1 counts that element's sites, in the structure's order.", "The formation energy is relative to antiferromagnetic δ-Mn (lower in r²SCAN than its usual form) and diamond Si.", "r²SCAN can give a metal moments that are too large, or that the real one lacks, and can choose the wrong order.", "r²SCAN's large moments on Mn made several metals' volumes over 5% too large in our tests."], "structure": {"cell": {"a": 4.122, "c": 5.15}, "sites": [["Mn", "2a", 0, 0, 0], ["Mn", "2c", "1/3", "2/3", 0.25], ["Si", "2d", "1/3", "2/3", 0.75]], "relaxed_in": "r²SCAN", "before_relaxation": {"source": "a calculated one from the Alexandria database", "space_group": "P6_3/mmc", "cell": {"a": 4.065, "c": 4.942}, "sites": [["Mn", "2a", 0, 0, 0], ["Mn", "2c", "1/3", "2/3", 0.25], ["Si", "2d", "1/3", "2/3", 0.75]]}}, "values": {"formation_energy_eV_per_atom": -0.257, "energy_above_hull_meV_per_atom": 90, "cohesive_energy_eV_per_atom": 3.97, "band_gap_eV": 0.0, "states_at_fermi_level_per_eV_per_atom": 0.34, "unenhanced_sommerfeld_coefficient_mJ_per_K2_per_mol_of_atoms": 0.81, "density_g_per_cm3": 6.05, "volume_Å3_per_atom": 12.63, "magnetic_order": "ferromagnetic", "kind_of_order_is_decided_in_this_method": true, "net_moment_μB_per_formula_unit": 6.04, "dimensions_of_bonding": 3, "is_polar": false, "nearest_neighbours_Å": {"Mn–Si": 2.38, "Mn–Mn": 2.57}, "neighbours": {"Mn1": "8 Mn (2 at 2.57 and 6 at 2.71 Å) and 6 Si at 2.71 Å", "Mn2": "5 Si (3 at 2.38 and 2 at 2.57 Å) and 6 Mn at 2.71 Å", "Si": "11 Mn (3 at 2.38, 2 at 2.57 and 6 at 2.71 Å)"}, "shortest_distances_of_other_pairs_Å": {"Si–Si": 3.51}, "lowest_mixture_of_other_formulas": [{"formula": "Mn5Si3", "space_group": "P6_3/mcm", "share_of_atoms": 0.667, "formation_energy_eV_per_atom": -0.378, "structure_is_from": "the Materials Project"}, {"formula": "Mn3Si", "space_group": "I4/mmm", "share_of_atoms": 0.333, "formation_energy_eV_per_atom": -0.283, "structure_is_from": "our own calculations"}], "energy_above_that_mixture_meV_per_atom": 90}, "measured": ["Measured on Mn2Si (phase not stated): density 6.2 g/cm³ (288 K)."], "notes_on_the_results": {"notes": ["Another structure of this formula, one built by analogy with a form of Ni₂Si, in space group Pnma, lies 12 meV per atom below the crystal. That structure has a formation energy of −0.268 eV per atom and 12.4 Å³ per atom, and is listed with 12 atoms in its primitive cell. On its own mesh of k-points, that structure's gap is zero in r²SCAN.", "The relaxed crystal is itself among the listed phases, one built by analogy with a form of Ni₂Si."]}, "run_times": {"relaxation_and_ground_state": ["The learned potential PET-OMat, first guess at the structure, which DFT may not use (6 atoms): 9 s on 4 vCPUs (AMD EPYC).", "r²SCAN single point, 10 runs (6 atoms, spin-polarised): from 7 s (144 k-points) to 29 s (1,440 k-points) on 4 vCPUs (Intel Xeon), summing to 2.8 min.", "r²SCAN single point, 6 runs (spin-polarised): from 9 s (12 atoms, 400 k-points, light settings) to 55 s (24 atoms, 280 k-points) on 16 vCPUs (Intel Xeon), summing to 2.3 min.", "r²SCAN relaxation, 2 runs (6 atoms, spin-polarised): 19 s (567 k-points, 6 steps) and 24 s (648 k-points, 8 steps) on 4 vCPUs (Intel Xeon).", "r²SCAN relaxation, 4 runs (spin-polarised): from 11 s (6 atoms, 486 k-points, 7 steps) to 1.8 min (24 atoms, 144 k-points, 8 steps) on 16 vCPUs, summing to 2.5 min.", "r²SCAN single point with band energies (6 atoms, 1,440 k-points, bands at 228 k-points, spin-polarised): 18 s on 16 vCPUs (Intel Xeon).", "Together these used 95 vCPU-minutes."]}}